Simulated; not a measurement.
{"formula": "Y6MnSi2S14", "space_group": "P3", "property": "a calculation that gave no result", "of": {"calculation": "the electrons' response", "settings": {"functional": "hse06"}}, "method": {"name": "the electrons' response in HSE06, for the crystal as relaxed in r²SCAN", "program": "dft"}, "notes": ["The remaining notes are on the crystal's structure and ground state.", "r²SCAN can choose the wrong magnetic order, or give one to a crystal that really has none."], "caution": "The crystal's structure or ground state is in some doubt; see the notes after the results.", "structure": {"cell": {"a": 9.864, "c": 5.675}, "sites": [["Y", "3d", 0.1296, 0.3573, 0], ["Y", "3d", 0.3586, 0.229, 0.5053], ["Mn", "1a", 0, 0, 0.2815], ["Si", "1b", "1/3", "2/3", 0.4115], ["Si", "1c", "2/3", "1/3", 0.9192], ["S", "1b", "1/3", "2/3", 0.7812], ["S", "1c", "2/3", "1/3", 0.2883], ["S", "3d", 0.0909, 0.2503, 0.527], ["S", "3d", 0.1066, 0.5841, 0.2637], ["S", "3d", 0.2498, 0.1569, 0.0433], ["S", "3d", 0.5222, 0.1069, 0.77]], "relaxed_in": "r²SCAN", "starting_structure": "a calculated one from the Materials Project"}, "ground_state": {"method": "r²SCAN", "program": "dft", "energy_above_hull_meV_per_atom": 0, "magnetic_order": "antiferromagnetic"}, "notes_on_the_results": {"notes": ["The electrons settled in another magnetic state.", "The remaining notes are on the crystal's structure and ground state.", "Without a U, the gap in r²SCAN of a compound with moments on an open d shell can be several times too narrow."]}, "run_times": {"this_calculation": ["HSE06 single point (46 atoms, 8 k-points, spin-polarised): 2.5 min on 16 vCPUs (AMD EPYC).", "HSE06 DFPT permittivity and Born charges with their ground state (46 atoms, 8 k-points, spin-polarised): 5.1 h on 32 vCPUs (AMD EPYC).", "Together these used 163 vCPU-hours."]}}